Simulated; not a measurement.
{"material": "P-3m1 Ag₂F(01-11) on P6₃/mmc MnSb(10-10)", "family": "joints between two conductors", "design": {"substrate": "MnSb", "film": "Ag2F", "fit": 1}, "method": "One abrupt interface between two stoichiometric slabs in vacuum, at 0 K, with the film strained to the substrate. Indices are on the axes of each space group's standard setting. Each crystal was relaxed beforehand in r²SCAN+rVV10 in VASP. The learned potential PET-MAD ranked its faces and endings, and with D3 chose the arrangement, and but for magnetic metals and some other magnets set the film's thinning and inner displacements and each slab's far face, which DFT holds as they are. r²SCAN+rVV10 in our DFT code (PAW, 480 eV, dipole correction) relaxed up to 6 Å on each side of the interface, and the same atoms of each slab alone, for up to three pairs of endings. The values are those of the pair with the highest work of separation less the cost of its two cuts, which is the potential's less what the bare slabs gain in DFT.", "check_against_measurements": {"summary": "The works were compared with published values for 30 pairs. The 6 pairs of solid elements, whose values rest on estimated surface energies, were 0.27 J/m² off (root mean square), but the 24 of a metal on a carbide, nitride or boride, mostly measured as liquid drops and then raised by 28% (the median by which the solid metals' calculated surface energies exceed their liquids' measured surface tensions), were 1.3 J/m² too high on average, and their differences hardly beat predicting none (1.15 against 1.26 J/m²). The work functions of 41 faces, nearly all of elements, were 0.31 eV off, and 0.11 eV too low on average. Works between other compounds, and the distance, are unchecked. About a fifth of the library was added after this comparison: most of its magnets, ordered alloys and semimetals, every crystal of over 24 atoms, and those with Pr, Nd or a noble gas.", "properties": {"work of separation": {"bar": "missed, with an error in a change of 1.18 J/m², against a bar of 0.45 and 1.44 for predicting no change", "least_change_taken_as_resolved": "1.45 J/m²"}, "contact potential": {"bar": "missed, with an error in a change of 0.41 eV, against a bar of 0.30 and 0.82 for predicting no change", "least_change_taken_as_resolved": "0.45 eV"}}}, "warnings": ["r²SCAN often makes a magnetic metal's moments too large, as it may MnSb's.", "Nothing tests how far the two crystals would react in time, or whether this interface could be grown. Other faces, endings or oxygen contents can give very different values."], "caution": "Some of these results are doubtful; see the notes after them.", "substrate": {"formula": "MnSb", "space_group": "P6_3/mmc", "lattice_lengths_A": [4.125, 4.125, 5.763], "face": "(10-10)", "cells_in_the_ending": 1, "outer_planes_before_relaxing": "Sb, Mn₂ at 1.2 Å, Sb at 2.4 Å", "on_the_relaxed_bare_face": "each element's outermost atom lies at a depth of 0.0 Å for Sb and 1.2 Å for Mn", "bare_work_function_eV": 4.68}, "film": {"formula": "Ag2F", "space_group": "P-3m1", "lattice_lengths_A": [2.97, 2.97, 5.714], "face": "(01-11)", "cells_in_the_ending": 1, "outer_planes_before_relaxing": "Ag₂F, Ag₂F at 2.4 Å", "on_the_relaxed_bare_face": "each element's outermost atom lies at a depth of 0.0 Å for F and 0.2 Å for Ag", "note": "The lattice lengths are the unstrained crystal's, and the bare levels the strained film's.", "bare_work_function_eV": 4.65}, "fit": "4 cells of Ag₂F(01-11) on 3 of MnSb(10-10), with [2-1-10] along [0001], in 71.3 Å² and 108 atoms; the film is strained by −1.3% and −3.0% in the plane and +2.8% along its normal", "values": {"work_of_separation_J_per_m2": 1.08, "shortest_distance_across_A": 2.06, "contact_potential_eV": -0.03}, "standard_errors": {}, "definitions": {"work_of_separation_J_per_m2": "The energy to part the interface into two relaxed slabs, with the film still strained.", "shortest_distance_across_A": "The shortest distance between an atom of the substrate and one of the film.", "contact_potential_eV": "The film's work function less the substrate's, on the bare faces that join."}, "search": ["the learned potential PET-MAD, with D3's dispersion, relaxed 32 placings, and has a work of separation of 1.54 J/m² for this one", "MnSb ends, before relaxing and in one cell of its face, in Sb, Mn₂ at 1.2 Å, Sb at 2.4 Å", "Ag₂F ends, before relaxing and in one cell of its face, in Ag₂F, Ag₂F at 2.4 Å", "the potential has no spin, and was given V in place of Mn", "in the search, magnetic MnSb kept its bulk's structure throughout"], "other_endings": [], "bonding": "shortest distance across 2.06 Å (F–Mn, the film's atom first); contacts within 1.17 times their covalent radii and 0.7 Å of both atoms' shortest: F–Mn 2.8 per nm² at 2.06 Å, Ag–Sb 11.2 per nm² at 2.75–3.09 Å, Ag–Mn 5.6 per nm² at 2.82–2.89 Å", "magnetism": ["bulk MnSb is ferromagnetic, with 3.8 µB on Mn and 3.7 µB for each formula unit, which came lowest from 6 collinear starts in VASP's r²SCAN before it was relaxed, by 80 meV for each magnetic atom; longer and non-collinear orders weren't tried, and the real crystal's may differ", "in our DFT code's spheres, which differ from VASP's, its magnetic atoms nearest the interface have 3.6 to 3.8 µB on Mn, against 4.0 µB on Mn at the bare face; inside the slab they have 3.8 µB on Mn", "with spins started as in the bulk, the joined cell has 89.2 µB, and its parts 89.6"], "moments_of_the_structures_atoms_bohr_magnetons": [-0.23, 4.01, 4.01, -0.17, -0.17, 3.81, 3.81, -0.17, -0.17, 3.82, 3.82, -0.19, -0.16, 3.75, 3.75, -0.12, -0.22, 4.01, 4.01, -0.17, -0.17, 3.8, 3.8, -0.17, -0.17, 3.81, 3.81, -0.18, -0.17, 3.64, 3.64, -0.11, -0.23, 4.01, 4.01, -0.17, -0.17, 3.8, 3.8, -0.17, -0.17, 3.79, 3.79, -0.18, -0.17, 3.74, 3.74, -0.17, 0.0, 0.0, 0.0, 0.0, -0.0, 0.0, 0.0, 0.0, 0.0, 0.0, 0.0, 0.0, 0.01, -0.01, 0.0, 0.0, 0.0, 0.0, 0.0, -0.0, 0.0, -0.0, 0.0, 0.0, 0.0, 0.0, 0.0, 0.0, 0.09, -0.0, 0.0, 0.0, 0.0, 0.0, -0.0, 0.0, -0.0, 0.0, 0.0, 0.0, 0.0, 0.0, -0.01, -0.01, 0.0, 0.0, 0.0, 0.0, 0.0, -0.0, 0.0, -0.0, 0.0, 0.0, 0.0, 0.0, 0.0, 0.0, -0.0, 0.0], "structure": {"cell_A": [[0.0, 5.763, 0.0], [-12.374, 0.0, 0.0], [0.0, 0.0, 38.4]], "symbols": "Sb Mn Mn Sb Sb Mn Mn Sb Sb Mn Mn Sb Sb Mn Mn Sb Sb Mn Mn Sb Sb Mn Mn Sb Sb Mn Mn Sb Sb Mn Mn Sb Sb Mn Mn Sb Sb Mn Mn Sb Sb Mn Mn Sb Sb Mn Mn Sb Ag F Ag Ag F Ag Ag F Ag Ag F Ag Ag F Ag Ag F Ag Ag F Ag Ag F Ag Ag F Ag Ag F Ag Ag F Ag Ag F Ag Ag F Ag Ag F Ag Ag F Ag Ag F Ag Ag F Ag Ag F Ag Ag F Ag Ag F Ag", "substrate_atoms": 48, "positions_from_the_learned_potential_A": [[-8.25, 1.44, 6.61], [-6.19, 0.0, 7.8], [-6.19, 2.88, 7.8], [-4.12, 4.32, 9.0], [-6.19, 1.44, 10.19], [-4.12, 0.0, 11.38], [-4.12, 2.88, 11.38], [-6.19, 4.32, 12.57], [-8.25, 1.44, 13.76], [-6.19, 0.0, 14.95], [-6.19, 2.88, 14.95], [-4.12, 4.32, 16.14], [-6.19, 1.44, 17.33], [-8.25, 0.0, 18.52], [-8.25, 2.88, 18.52], [-6.19, 4.32, 19.71], [-4.12, 1.44, 6.61], [-2.06, 0.0, 7.8], [-2.06, 2.88, 7.8], [-0.0, 4.32, 9.0], [-2.06, 1.44, 10.19], [-0.0, 0.0, 11.38], [-0.0, 2.88, 11.38], [-2.06, 4.32, 12.57], [-4.12, 1.44, 13.76], [-2.06, 0.0, 14.95], [-2.06, 2.88, 14.95], [-0.0, 4.32, 16.14], [-2.06, 1.44, 17.33], [-4.12, 0.0, 18.52], [-4.12, 2.88, 18.52], [-2.06, 4.32, 19.71], [-12.37, 1.44, 6.61], [-10.31, 0.0, 7.8], [-10.31, 2.88, 7.8], [-8.25, 4.32, 9.0], [-10.31, 1.44, 10.19], [-8.25, 0.0, 11.38], [-8.25, 2.88, 11.38], [-10.31, 4.32, 12.57], [-12.37, 1.44, 13.76], [-10.31, 0.0, 14.95], [-10.31, 2.88, 14.95], [-8.25, 4.32, 16.14], [-10.31, 1.44, 17.33], [0.0, 0.0, 18.52], [0.0, 2.88, 18.52], [-10.31, 4.32, 19.71], [-3.77, 1.45, 31.54], [-1.87, 0.02, 31.79], [-12.36, 1.46, 31.5], [-2.88, 0.02, 29.14], [-1.0, 1.46, 29.12], [-11.45, 0.02, 29.11], [-1.9, 1.49, 26.75], [-0.0, 0.02, 26.71], [-10.47, 1.42, 26.69], [-0.82, 0.03, 24.37], [-11.36, 1.46, 24.43], [-3.22, 1.45, 24.23], [-12.09, 1.44, 20.93], [-10.37, 2.82, 22.09], [-2.15, 0.09, 21.98], [-9.95, 0.01, 31.54], [-8.06, 4.35, 31.79], [-6.17, 0.02, 31.5], [-9.07, 4.34, 29.14], [-7.19, 0.02, 29.12], [-5.26, 4.34, 29.11], [-8.09, 0.05, 26.75], [-6.19, 4.34, 26.71], [-4.28, 5.74, 26.69], [-7.09, 4.34, 24.38], [-5.14, 0.05, 24.34], [-9.45, 0.03, 24.22], [-6.07, 0.07, 22.06], [-4.14, 1.44, 19.92], [-8.4, 4.33, 21.8], [-3.77, 4.34, 31.54], [-1.87, 2.91, 31.79], [-12.36, 4.34, 31.5], [-2.88, 2.9, 29.14], [-1.0, 4.34, 29.12], [-11.45, 2.9, 29.11], [-1.9, 4.38, 26.75], [-0.0, 2.9, 26.71], [-10.47, 4.3, 26.69], [-0.82, 2.88, 24.37], [-11.34, 4.34, 24.37], [-3.2, 4.33, 24.29], [-12.19, 4.34, 21.89], [-10.35, 0.07, 22.09], [-2.14, 2.8, 21.98], [-9.95, 2.9, 31.54], [-8.06, 1.46, 31.79], [-6.17, 2.9, 31.5], [-9.07, 1.46, 29.14], [-7.19, 2.9, 29.12], [-5.26, 1.46, 29.11], [-8.09, 2.93, 26.75], [-6.19, 1.46, 26.71], [-4.28, 2.86, 26.69], [-7.11, 1.46, 24.31], [-5.14, 2.86, 24.32], [-9.45, 2.88, 24.22], [-6.07, 2.85, 22.07], [-4.17, 4.37, 22.13], [-8.33, 1.45, 20.99]], "relaxed_positions_A": [[-8.25, 1.44, 6.61], [-6.19, 0.0, 7.8], [-6.19, 2.88, 7.8], [-4.12, 4.32, 9.0], [-6.19, 1.44, 10.19], [-4.12, 0.0, 11.38], [-4.12, 2.88, 11.38], [-6.19, 4.32, 12.57], [-8.25, 1.44, 13.76], [-6.18, -0.0, 14.96], [-6.18, 2.88, 14.96], [-4.12, 4.32, 16.19], [-6.18, 1.44, 17.35], [-8.26, 0.03, 18.5], [-8.26, 2.86, 18.5], [-6.28, 4.32, 19.59], [-4.12, 1.44, 6.61], [-2.06, 0.0, 7.8], [-2.06, 2.88, 7.8], [0.0, 4.32, 9.0], [-2.06, 1.44, 10.19], [0.0, 0.0, 11.38], [0.0, 2.88, 11.38], [-2.06, 4.32, 12.57], [-4.12, 1.44, 13.76], [-2.07, -0.0, 14.95], [-2.07, 2.88, 14.95], [0.01, 4.32, 16.09], [-2.06, 1.44, 17.33], [-4.11, 0.02, 18.65], [-4.12, 2.86, 18.65], [-1.93, 4.32, 19.57], [-12.37, 1.44, 6.61], [-10.31, 0.0, 7.8], [-10.31, 2.88, 7.8], [-8.25, 4.32, 9.0], [-10.31, 1.44, 10.19], [-8.25, 0.0, 11.38], [-8.25, 2.88, 11.38], [-10.31, 4.32, 12.57], [-12.37, 1.44, 13.76], [-10.31, 0.0, 14.94], [-10.31, 2.88, 14.94], [-8.25, 4.32, 16.11], [-10.29, 1.44, 17.35], [0.03, 0.03, 18.48], [0.03, 2.85, 18.47], [-10.3, 4.32, 19.46], [-3.8, 1.46, 31.46], [-1.9, 0.02, 31.7], [-12.39, 1.46, 31.42], [-2.91, 0.02, 29.06], [-1.03, 1.46, 29.03], [-11.48, 0.02, 29.02], [-1.93, 1.49, 26.66], [-0.03, 0.02, 26.63], [-10.5, 1.42, 26.6], [-0.86, 0.03, 24.26], [-11.38, 1.46, 24.37], [-3.23, 1.45, 24.13], [-12.08, 1.45, 20.9], [-10.38, 2.79, 22.02], [-2.15, 0.09, 21.85], [-9.98, 0.02, 31.46], [-8.09, 4.35, 31.7], [-6.2, 0.02, 31.42], [-9.1, 4.34, 29.06], [-7.22, 0.02, 29.03], [-5.29, 4.34, 29.02], [-8.12, 0.05, 26.66], [-6.22, 4.34, 26.63], [-4.31, 5.74, 26.6], [-7.1, 4.34, 24.28], [-5.15, 0.05, 24.25], [-9.46, 0.02, 24.17], [-6.1, 0.06, 21.94], [-4.12, 1.44, 20.15], [-8.46, 4.33, 21.74], [-3.8, 4.34, 31.46], [-1.9, 2.91, 31.7], [-12.39, 4.35, 31.42], [-2.91, 2.9, 29.06], [-1.03, 4.34, 29.03], [-11.48, 2.9, 29.02], [-1.93, 4.38, 26.66], [-0.03, 2.9, 26.63], [-10.5, 4.3, 26.6], [-0.86, 2.88, 24.27], [-11.38, 4.34, 24.27], [-3.23, 4.33, 24.19], [-12.17, 4.34, 21.81], [-10.36, 0.12, 22.02], [-2.15, 2.81, 21.86], [-9.98, 2.9, 31.46], [-8.09, 1.47, 31.7], [-6.2, 2.9, 31.42], [-9.1, 1.46, 29.06], [-7.22, 2.9, 29.03], [-5.29, 1.46, 29.02], [-8.12, 2.94, 26.66], [-6.22, 1.46, 26.63], [-4.31, 2.86, 26.6], [-7.13, 1.46, 24.21], [-5.15, 2.86, 24.24], [-9.46, 2.89, 24.16], [-6.09, 2.85, 21.95], [-4.17, 4.35, 21.99], [-8.42, 1.45, 21.02]], "largest_force_eV_per_A": 0.076}, "notes_on_the_results": {"warnings": ["The joined cell has rearranged, moving an atom of F in Ag₂F by 1.7 Å, and another search could end elsewhere."]}, "run_times": ["structure search with the learned potential PET-MAD and D3 (108 atoms): 179 s on 16 vCPUs (Intel Xeon).", "r²SCAN+rVV10 relaxation of a slab in our DFT code, 3 runs (48 to 108 atoms): 52 to 1,839 s each on 16 vCPUs (AMD EPYC).", "r²SCAN+rVV10 single point of a slab in our DFT code (108 atoms): 431 s on 60 vCPUs (Intel Xeon).", "r²SCAN+rVV10 single point of a slab in our DFT code, 2 runs (48 to 60 atoms): 79 to 81 s each on 16 vCPUs (AMD EPYC, Intel Xeon)."]}